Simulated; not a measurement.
{"formula": "Sr2MgPt4Sn3", "space_group": "P-4m2", "property": "orbital make-up of the electronic states", "method": {"name": "r²SCAN, with Löwdin's projections of the states", "program": "our DFT code", "known_error": "In our tests on 61 crystals, our DFT code and VASP agreed within 0.05 eV on a centre and 1 point on a share nine times in ten, but another choice of orbitals often changes a share by 10 to 60% of itself, and typically moves a centre by 0.1 eV, or by 0.3 for an early metal's d and 0.7 for a metal's p."}, "notes": ["Our DFT code projects the states on free atoms' orbitals, made orthogonal by Löwdin's method, and our own script averages over energy, so counts and shares are approximate.", "A shell's centre is the mean energy of the middle 80% of its filled states, over all its element's atoms, and its marks are the means around their 10% and 90% points. Its count includes its share of the bonds, so a formally empty shell has one too.", "Energies are from the Fermi level, and states are counted down to −12 eV, or −17 for Sn 5s and Sn 5p. A shell may have gaps between its marks, so its centre is a mean and needn't be a level. Weight in a distant band can pull a mark far out, and the centre too.", "Densities of states are of both spins, and are converged to about 5%, except beside narrow peaks and in dips. Those at the Fermi level are averaged over about 0.1 eV, so beside a steep edge they take in its tail.", "The rest of the states lies in shells that aren't named, such as most elements' outer s, or in no orbital, as between the atoms. Most metals' empty p shells aren't projected on, so their neighbours' counts and shares take in part of that weight.", "The empty d shell of Sr is projected on for the shares, and not for the counts.", "The d shell of Sr is wide enough to take in part of the neighbours' states, so its weight at the Fermi level can be too high.", "These states are calculated without spin–orbit coupling, which would split Pt 5d and Sn 5p."], "structure": {"cell": {"a": 4.592, "c": 10.83}, "sites": [["Sr", "2g", 0, 0.5, 0.2566], ["Mg", "1a", 0, 0, 0], ["Pt", "1c", 0.5, 0.5, 0.5], ["Pt", "1d", 0, 0, 0.5], ["Pt", "2g", 0, 0.5, 0.8699], ["Sn", "1b", 0.5, 0.5, 0], ["Sn", "2g", 0, 0.5, 0.6262]], "relaxed_in": "r²SCAN", "starting_structure": "a calculated one from the Alexandria database"}, "values": {"filled_shells": {"Pt 5d": {"electrons_per_atom": 9.2, "centre_eV": -3.31, "lower_mark_eV": -4.7, "upper_mark_eV": -2.0}, "Sn 5s": {"electrons_per_atom": 1.5, "centre_eV": -7.83, "lower_mark_eV": -9.3, "upper_mark_eV": -2.1}, "Sn 5p": {"electrons_per_atom": 3.1, "centre_eV": -3.29, "lower_mark_eV": -5.5, "upper_mark_eV": -0.4}}, "states_at_the_fermi_level_per_eV_per_atom": 0.51, "mean_states_per_eV_per_atom_in_ranges_from_the_fermi_level": {"−1.5 to 0 eV": 0.44, "−0.3 to 0 eV": 0.5, "0 to 0.3 eV": 0.5, "0 to 1.5 eV": 0.41}, "shares_at_the_fermi_level_percent": {"Sn 5p": 37, "Pt 5d": 25, "Sr 4d": 19, "Sn 5s": 3, "the rest": 15}, "states_at_the_fermi_level_per_eV_per_atom_of_its_element": {"Sr 4d": 0.48, "Pt 5d": 0.31, "Sn 5s": 0.053, "Sn 5p": 0.63}}, "ground_state": {"method": "r²SCAN", "program": "our DFT code", "energy_above_hull_meV_per_atom": 26, "magnetic_order": "none"}, "notes_on_the_results": {"notes": ["Within 1.5 eV of the Fermi level the density of states, per eV and atom and averaged over about 0.1 eV, is highest (0.57) at −0.60 eV. Within 1.5 eV of the Fermi level it is lowest (0.27) at −1.30 eV."]}, "run_times": {"this_property": ["Our DFT code, r²SCAN single point with density of states, 2 runs (10 atoms, 256 k-points, 1,176-point k-mesh for the density of states): 40 to 41 s each on 16 vCPUs (AMD EPYC).", "Of these, the runs added for the analysis of the shells (methods run: r²SCAN) used 11 vCPU-minutes.", "Of these, the runs added for the analysis of the Fermi level (methods run: r²SCAN) used 11 vCPU-minutes.", "A calculation may also rest on runs that weren't added for it."]}}